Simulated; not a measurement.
{"formula": "Mg11Ir4In9", "space_group": "Cmmm", "property": "orbital make-up of the electronic states", "method": {"name": "r²SCAN, with Löwdin's projections of the states", "program": "our DFT code", "known_error": "In our tests on 61 crystals, our DFT code and VASP agreed within 0.05 eV on a centre and 1 point on a share nine times in ten, but another choice of orbitals often changes a share by 10 to 60% of itself, and typically moves a centre by 0.1 eV, or by 0.3 for an early metal's d and 0.7 for a metal's p."}, "notes": ["Our DFT code projects the states on free atoms' orbitals, made orthogonal by Löwdin's method, and our own script averages over energy, so counts and shares are approximate.", "A shell's centre is the mean energy of the middle 80% of its filled states, over all its element's atoms, and its marks are the means around their 10% and 90% points. Its count includes its share of the bonds, so a formally empty shell has one too.", "Energies are from the Fermi level, and states are counted down to −12 eV, or −17 for In 5s and In 5p. A shell may have gaps between its marks, so its centre is a mean and needn't be a level. Weight in a distant band can pull a mark far out, and the centre too.", "Densities of states are of both spins, and are converged to about 5%, except beside narrow peaks and in dips. Those at the Fermi level are averaged over about 0.1 eV, so beside a steep edge they take in its tail.", "The rest of the states lies in shells that aren't named, such as most elements' outer s, or in no orbital, as between the atoms. Most metals' empty p shells aren't projected on, so their neighbours' counts and shares take in part of that weight.", "These states are calculated without spin–orbit coupling, which would split In 5p and Ir 5d."], "structure": {"cell": {"a": 13.947, "b": 20.814, "c": 3.284}, "sites": [["Mg", "2a", 0, 0, 0], ["Mg", "4g", 0.3126, 0, 0], ["Mg", "4i", 0, 0.1563, 0], ["Mg", "4i", 0, 0.3746, 0], ["Mg", "8p", 0.2432, 0.1725, 0], ["Ir", "8q", 0.1503, 0.4, 0.5], ["In", "2c", 0.5, 0, 0.5], ["In", "8q", 0.1076, 0.2643, 0.5], ["In", "8q", 0.1496, 0.0734, 0.5]], "relaxed_in": "r²SCAN", "starting_structure": "a calculated one from the Alexandria database"}, "values": {"filled_shells": {"Ir 5d": {"electrons_per_atom": 8.6, "centre_eV": -2.34, "lower_mark_eV": -3.7, "upper_mark_eV": -1.1}, "In 5s": {"electrons_per_atom": 1.4, "centre_eV": -5.73, "lower_mark_eV": -8.5, "upper_mark_eV": -1.6}, "In 5p": {"electrons_per_atom": 2.7, "centre_eV": -3.21, "lower_mark_eV": -6.8, "upper_mark_eV": -0.6}}, "states_at_the_fermi_level_per_eV_per_atom": 0.32, "mean_states_per_eV_per_atom_in_ranges_from_the_fermi_level": {"−1.5 to 0 eV": 0.44, "−0.3 to 0 eV": 0.36, "0 to 0.3 eV": 0.34, "0 to 1.5 eV": 0.35}, "shares_at_the_fermi_level_percent": {"In 5p": 49, "Ir 5d": 22, "In 5s": 10, "the rest": 19}, "states_at_the_fermi_level_per_eV_per_atom_of_its_element": {"Ir 5d": 0.42, "In 5s": 0.083, "In 5p": 0.42}}, "ground_state": {"method": "r²SCAN", "program": "our DFT code", "energy_above_hull_meV_per_atom": 50, "magnetic_order": "none"}, "notes_on_the_results": {"notes": ["Within 1.5 eV of the Fermi level the density of states, per eV and atom and averaged over about 0.1 eV, is highest (0.84) at −1.45 eV. Within 1.5 eV of the Fermi level it is lowest (0.32) at the Fermi level."]}, "run_times": {"this_property": ["Our DFT code, r²SCAN single point with density of states (24 atoms, 99 k-points, 720-point k-mesh for the density of states): 2.5 min on 16 vCPUs (Intel Xeon)."]}}